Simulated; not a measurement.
{"formula": "Ba3YSb3", "space_group": "C2/c", "property": "refractive index and optical absorption", "method": {"name": "r²SCAN+rVV10 by independent particles, moved to HSE06's gap, without excitons, local fields, phonons or spin–orbit coupling", "program": "dft", "known_error": "In our tests on 54 crystals with direct gaps over 1.2 eV, it missed the refractive index measured below the gap by 3% on average, while Abbe numbers were about a quarter too high, and absorption near the edge was often only half the measured."}, "notes": ["If p, d or f levels of Sb form a band edge, spin–orbit coupling mixes them, which can brighten a weak or forbidden transition, though not one that parity forbids, and can shrink the spread between polarisations.", "The remaining notes are on the crystal's structure and ground state.", "Without spin–orbit coupling, a narrow gap in r²SCAN+rVV10 of a compound of Sb, Te, Hg or Tl can be too wide as well as too narrow."], "caution": "Some of these results are doubtful; see the notes after them.", "structure": {"cell": {"a": 10.601, "b": 13.646, "c": 8.612, "beta": 119.89}, "sites": [["Ba", "4a", 0, 0, 0], ["Ba", "8f", 0.1668, 0.2925, 0.1966], ["Y", "4e", 0, 0.5591, 0.25], ["Sb", "4e", 0, 0.7873, 0.25], ["Sb", "8f", 0.2017, 0.4312, 0.5707]], "relaxed_in": "r²SCAN+rVV10", "starting_structure": "a guess, made by putting other elements into another crystal's structure, and relaxing or resizing it with learned potentials"}, "values": {"refractive_index_at_long_wavelengths": 3.24, "electronic_permittivity": 10.5, "refractive_index_at_589_nm": 3.79, "refractive_index_at_589_nm_by_polarisation": {"at 8° from a": 3.67, "along b": 3.89, "nearly perpendicular to the ab plane": 3.83}, "birefringence_at_long_wavelengths": 0.261, "birefringence_at_589_nm": 0.224, "abbe_number": null, "onset_of_direct_absorption_at_1_per_μm_eV": 1.02, "onset_above_band_gap_eV": 0.28, "onset_of_direct_absorption_at_10_per_μm_eV": 1.62, "direct_absorption_at_589_nm_per_μm": 29, "efficiency_of_an_ideal_solar_cell_0.5_μm_thick_by_direct_absorption_percent": 19.9}, "ground_state": {"method": "r²SCAN+rVV10", "program": "dft", "energy_above_hull_meV_per_atom": 0, "magnetic_order": "none"}, "notes_on_the_results": {"notes": ["Every transition is moved up by 0.23 eV, which makes the least direct gap 0.96 eV, as in HSE06. The band gap in HSE06 is 0.74 eV, and without phonons nothing is absorbed between the two.", "The transition across r²SCAN+rVV10's least direct gap, at Γ, is weak: its Kane energy 2|p|²/m is 0.99 eV, as a mean over polarisations. The first transition at that point whose mean Kane energy is 1 eV or more lies 0.44 eV higher.", "Some polarisation reaches 1 per μm at 0.98 eV, and at 1.42 eV all of them do, a spread of 0.45 eV. The first polarisation lies perpendicular to the bc plane and the last along b, 90° apart.", "Up to 8 eV, the mean ε₂, smoothed, has a peak of 11 at 2.6 eV.", "Light of 589 nm lies above the direct gap, so the index there is the real part of a complex one, which we haven't tested and which can change fast with the wavelength. The mean index doesn't rise from 656 nm to 486, where it is 3.92 and 3.29, so it has no Abbe number.", "Sunlight (AM1.5G) offers 58.4 mA/cm² above the band gap of 0.74 eV, of which a film 500 nm thick on a mirror, with no reflection at its front, absorbs 47.5 by direct transitions. With only the radiative loss of a perfect absorber with that gap, a film's efficiency would be 19.9%.", "Spin–orbit coupling, which is left out, narrows the least direct gap by 0.06 eV, and may move the onsets by as much.", "The onsets share the error of HSE06's gap. In our tests on 27 semiconductors to which it gave under 1 eV, HSE06 missed the measured gap by 0.2 eV on average."]}, "run_times": {"this_property": ["HSE06 single point with band energies (14 atoms, 36 k-points, bands at 3 k-points): 2.0 min on 32 vCPUs (Intel Xeon).", "r²SCAN+rVV10 single point with independent-particle optics, 2 runs (14 atoms, 4×4×4 k-mesh): 30 s (1 k-point for the optics, 65 empty bands) and 16 min (131 empty bands) on 16 vCPUs (AMD EPYC).", "Together these used 5.3 vCPU-hours."]}}